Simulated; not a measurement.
{"property": "the formation energy and dipole of a step, from a vicinal face", "crystal": "fcc Cu", "terrace": "(111)", "step": "the open step along [11-2]", "vicinal_face": "(243)", "PBEsol_sizes_ang": {"terraces' width": 7.57, "step's period": 4.37, "step's height": 2.06}, "series": ["The open step along [11-2] on Cu(111), by the terraces' width", "The open step along [11-2] between (111) terraces, on the (243) faces of fcc crystals, by the crystal"], "method": "Plane-wave PAW DFT in VASP 6.6.1, in r²SCAN+rVV10, PBEsol, RPBE and LDA, with the dataset Cu (made for PBE), a cutoff of 400 eV and 0.3 eV of first-order Methfessel–Paxton smearing, from which the energies are extrapolated to none. In rVV10, b is 11.95. PBEsol relaxed the atoms, keeping their symmetry, until no force passed 0.007 eV/Å, with rough real-space projectors and 22 k-points in the whole zone. Each method's energy is a single point on that structure, stretched to the method's own bulk lattice, on 114 k-points in PBEsol and as dense a mesh in the others. Each slab's energy includes a small correction for the truncation of its Ewald sum. The runs have no spin. There is no spin–orbit, zero-point or thermal term. No reconstruction was tried, though some real faces and edges have one.", "definitions": "A vicinal face is a regular staircase of terraces and steps, each one layer high. The step's energy is the face's energy less that of its terraces, for each period or length of step, so it includes the steps' interaction at this spacing. The terraces' part is read from a straight line through the energies of relaxed flat slabs of 4 to 13 layers, whose single points have 1936 k-points, at as many Cu atoms for the area projected on the terrace. That fit, and the mean that gives the terrace's work function, weight the thicker slabs more. The dipole is the fall in the work function from the flat terrace's, times the face's area for each period of step and the vacuum's permittivity, and is positive with its positive end outward. Each slab was cut from the bulk crystal with a centre of inversion, so that its two faces are alike, and no atom is held. Lengths are in Å, and atoms are listed from the outermost in. Neighbours are those within 3.03 Å as cut. An atom's move and the mean change in its distances to them are from the slab as cut. Its d centre is the mean energy of its filled d states, relative to the Fermi level.", "known_errors": "This method missed our check against 13 measured step energies, some of which are free energies at high temperature. r²SCAN+rVV10's median error was 17% (PBEsol 11%, LDA 14%, RPBE 41%), within our mark of 20%, but only 61% of clearly different pairs came in the right order, where we asked for 80%. Its eight values on Cu, Ag, Pt and Pb were all within 20%, and two on TiN(100) within 31%. On Nb(110) it was five times the measured value, whose surface probably held oxygen. Its dipoles were 28% under the measured one on Cu(111), and 76% under on Pt(111). In PBEsol tests, steps' energies on Cu(111), Cu(100), Ru(0001), Mo(110) and Ir(111) stayed within ±1.5% in slabs 16 to 24 Å thick. Al's were up to 17% higher at 18 Å than at 24 Å with a denser k-mesh and wider smearing, and their dipoles were up to 3.5 times as large, or of the other sign. From 24 to 36 Å, four of Al's then stayed within ±3%, though their dipoles still moved by 10 to 28%. One on Ir(110) varied by ±9% from 18 to 30 Å, one on Pb(100) by ±10% from 18 to 24 Å, and one on Pb(111) by ±13% from 18 to 36 Å. On wide terraces of Cu and Ag, a k-mesh 1.7 times as dense each way moved them by 1 to 3%. Relaxing in each method moved those on Cu, Ru, Mo and TiN(100) by at most 0.5%. None of 13 steps found a lower structure when shaken in a cell twice as long.", "step_energy_meV_per_period": {"r²SCAN+rVV10": 638, "PBEsol": 619, "RPBE": 464, "LDA": 663}, "step_energy_meV_per_ang": {"r²SCAN+rVV10": 145.9, "PBEsol": 141.7, "RPBE": 102.9, "LDA": 153.4}, "agreement": "The methods agree on its sign, and their range is 33% of their mean.", "changes_in_PBEsol's_energy_per_period_in_numerical_checks": {"a slab about 13 Å thick in place of 18": "-2 meV (0%)", "a k-mesh about 1.25 times as coarse each way": "-7 meV (1%)", "the two flat slabs of the nearest thicknesses in place of the line through all": "+0 meV (0%)"}, "vicinal_face's_surface_energy_J_per_m2": {"r²SCAN+rVV10": 2.056, "PBEsol": 1.845, "RPBE": 1.261, "LDA": 2.029}, "vicinal_face's_work_function_eV": {"r²SCAN+rVV10": 4.58, "PBEsol": 4.6, "RPBE": 4.28, "LDA": 4.86}, "step_dipole_debye_per_period": {"r²SCAN+rVV10": 0.315, "PBEsol": 0.295, "RPBE": 0.271, "LDA": 0.287}, "change_in_PBEsol's_dipole_on_the_thinner_slab": "-0.004 debye (1%)", "in_PBEsol": {"missing_neighbours_per_period_beyond_the_terraces'": 4.0, "estimate_from_the_terrace's_energy_and_square_roots_of_neighbour_counts_meV_per_period": 846, "fall_in_the_step's_energy_by_relaxation_meV_per_period": 84, "slab": {"face": "(243)", "atoms": {"Cu": 52}, "thickness_in_the_terrace's_layers": 8.7, "cell_ang": [[4.372, 0.0, 0.0], [-1.457, 7.847, 0.0], [0.0, 0.0, 28.9]], "upper_face's_atoms_that_lack_neighbours": ["Cu at -1.09 7.44 22.75; 6 neighbours; moved by +0.00 -0.07 -0.16; bonds -2.8%; d centre -2.34 eV", "Cu at 1.09 6.27 22.48; 8 neighbours; moved by +0.00 -0.02 -0.09; bonds -1.2%; d centre -2.52 eV", "Cu at 3.28 5.06 22.19; 9 neighbours; moved by +0.00 -0.01 -0.05; bonds -0.8%; d centre -2.62 eV", "Cu at 1.10 3.87 21.87; 9 neighbours; moved by +0.01 +0.01 -0.03; bonds -0.7%; d centre -2.60 eV", "Cu at 3.29 2.66 21.58; 9 neighbours; moved by +0.01 +0.02 +0.00; bonds -0.5%; d centre -2.58 eV", "Cu at 1.09 1.45 21.28; 10 neighbours; moved by +0.00 +0.03 +0.04; bonds -0.2%; d centre -2.69 eV", "Cu at 3.25 0.26 20.94; 11 neighbours; moved by -0.02 +0.05 +0.03; bonds -0.2%; d centre -2.82 eV"]}}, "terrace's_surface_energy_J_per_m2": {"r²SCAN+rVV10": 1.822, "PBEsol": 1.613, "RPBE": 1.095, "LDA": 1.774}, "terrace's_work_function_eV": {"r²SCAN+rVV10": 4.92, "PBEsol": 4.92, "RPBE": 4.56, "LDA": 5.18}, "bulk_lattices_ang": {"r²SCAN+rVV10": {"a": 3.571}, "PBEsol": {"a": 3.57}, "RPBE": {"a": 3.677}, "LDA": {"a": 3.528}}, "run_times": ["r²SCAN+rVV10 fit of a bulk lattice, in VASP (1 atoms): 269 s on 16 vCPUs (AMD EPYC).", "PBEsol fit of a bulk lattice, in VASP (1 atoms): 50 s on 16 vCPUs (AMD EPYC).", "RPBE fit of a bulk lattice, in VASP (1 atoms): 55 s on 16 vCPUs (AMD EPYC).", "LDA fit of a bulk lattice, in VASP (1 atoms): 34 s on 16 vCPUs (AMD EPYC).", "PBEsol relaxation of a slab, in VASP, 2 runs (38 to 52 atoms): 689 to 925 s each on 32 vCPUs (AMD EPYC).", "r²SCAN+rVV10 single point of a slab, in VASP (52 atoms): 5,637 s on 32 vCPUs (Intel Xeon).", "PBEsol relaxation of a slab, in VASP, 10 runs (4 to 13 atoms): 33 to 395 s each on 16 vCPUs (AMD EPYC, Intel Xeon).", "r²SCAN+rVV10 single point of a slab, in VASP, 10 runs (4 to 13 atoms): 182 to 1,030 s each on 16 vCPUs (AMD EPYC, Intel Xeon).", "PBEsol single point of a slab, in VASP, 3 runs (38 to 52 atoms): 888 to 2,551 s each on 32 vCPUs (AMD EPYC).", "PBEsol single point of a slab, in VASP, 10 runs (4 to 13 atoms): 43 to 383 s each on 16 vCPUs (AMD EPYC, Intel Xeon).", "RPBE single point of a slab, in VASP (52 atoms): 4,574 s on 32 vCPUs (AMD EPYC).", "RPBE single point of a slab, in VASP, 10 runs (4 to 13 atoms): 32 to 542 s each on 16 vCPUs (AMD EPYC, Intel Xeon).", "LDA single point of a slab, in VASP (52 atoms): 2,593 s on 32 vCPUs (AMD EPYC).", "LDA single point of a slab, in VASP, 10 runs (4 to 13 atoms): 43 to 362 s each on 16 vCPUs (AMD EPYC, Intel Xeon)."]}